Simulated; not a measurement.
{"formula": "SrNpN3", "space_group": "C2/m", "property": "refractive index and optical absorption", "method": {"name": "r²SCAN by independent particles, moved to HSE06's gap, without excitons, local fields, phonons or spin–orbit coupling", "program": "dft", "known_error": "In our test on PbTe, whose gap spin–orbit coupling nearly closes, this method falsely made it a solar cell of 28% efficiency."}, "notes": ["The onsets share the error of HSE06's gap. In our three tests on gaps that end in an empty f level, HSE06 without spin–orbit coupling lay 0 to 1.1 eV above the measured optical gap.", "The remaining notes are on the crystal's structure and ground state.", "The ground state's two gaps alone don't show whether spin–orbit coupling has inverted the bands.", "With spin–orbit coupling a gap in r²SCAN is usually too narrow, unless the bands are inverted, so it needn't be nearer the real one than the gap without."], "caution": "Some of these results are doubtful; see the notes after them.", "structure": {"cell": {"a": 10.182, "b": 5.916, "c": 5.962, "beta": 124.17}, "sites": [["Sr", "4i", 0.2479, 0, 0.7425], ["Np", "2a", 0, 0, 0], ["Np", "2d", 0, 0.5, 0.5], ["N", "4i", 0.219, 0, 0.1649], ["N", "8j", 0.0292, 0.2645, 0.2956]], "relaxed_in": "r²SCAN", "starting_structure": "a calculated one from the Alexandria database"}, "values": {"refractive_index_at_long_wavelengths": 3.25, "electronic_permittivity": 10.6, "refractive_index_at_589_nm": 3.31, "refractive_index_at_589_nm_by_polarisation": {"at 12° from a": 3.18, "at 22° from c": 3.38, "along b": 3.42}, "birefringence_at_long_wavelengths": 0.709, "birefringence_at_589_nm": 0.241, "abbe_number": null, "onset_of_direct_absorption_at_1_per_μm_eV": 1.39, "onset_above_band_gap_eV": 0.2, "onset_of_direct_absorption_at_10_per_μm_eV": 1.53, "direct_absorption_at_589_nm_per_μm": 16, "efficiency_of_an_ideal_solar_cell_0.5_μm_thick_by_direct_absorption_percent": 27.8}, "ground_state": {"method": "r²SCAN", "program": "dft", "energy_above_hull_meV_per_atom": 22, "magnetic_order": "none"}, "notes_on_the_results": {"notes": ["Spin–orbit coupling takes much of HSE06's gap, so this spectrum, which lacks it, may be far from the real one.", "Every transition is moved up by 0.81 eV, which makes the least direct gap 1.19 eV, as in HSE06. That is also its band gap.", "The transition across r²SCAN's least direct gap, at Γ, is forbidden or nearly so: its Kane energy 2|p|²/m is under 0.01 eV. The first transition at that point whose mean Kane energy is 1 eV or more lies 0.30 eV higher.", "Some polarisation reaches 1 per μm at 1.37 eV, and at 2.03 eV all of them do, a spread of 0.67 eV. The first polarisation lies at 10° from c and the last perpendicular to the bc plane, 83° apart.", "Up to 8 eV, the mean ε₂, smoothed by 0.1 eV, has peaks of 7.8 at 1.7 eV, 9.7 at 2.8 eV, 7.8 at 4.4 eV and 8.1 at 6.2 eV.", "Light of 589 nm lies above the direct gap, so the index there is the real part of a complex one, which we haven't tested and which can change fast with the wavelength. The mean index rises by 0.2395 from 656 to 486 nm, for an Abbe number of 9.7, which doesn't count, since the crystal absorbs at or near those wavelengths.", "Sunlight (AM1.5G) offers 40.4 mA/cm² above the band gap of 1.19 eV, of which a film 500 nm thick on a mirror, with no reflection at its front, absorbs 33.8. With only the radiative loss of a perfect absorber with that gap, a film's efficiency would be 27.8%. That is as uncertain as the absorption near the edge.", "The shift exceeds the gap that it corrects, so the strength of the absorption near the edge is uncertain. With an empty 5f shell, the real absorption can begin far under HSE06's gap. UO₃'s begins about 1 eV under it (Wei et al., Chem. Sci. 16, 6744, 2025), and uranyl salts absorb from 2.5 eV (Skrodzki et al., Sci. Rep. 8, 11629, 2018), though our HSE06 gives UO₂F₂ a gap of 5.0 eV. If p, d or f levels of Np form a band edge, spin–orbit coupling mixes them, which can brighten a weak or forbidden transition, though not one that parity forbids, and can shrink the spread between polarisations. r²SCAN misplaces the f levels of Np, so the transitions from or to them are unreliable.", "Spin–orbit coupling, which is left out, narrows the least direct gap by 0.49 eV, and may move the onsets by as much. A solar cell's efficiency could be far from this one.", "The remaining notes are on the crystal's structure and ground state.", "In r²SCAN, a gap as narrow as this crystal's is often half the real one, or less."]}, "run_times": {"this_property": ["HSE06 single point with band energies (10 atoms, 5×5×5 k-mesh, bands at 7 k-points): 2.3 min on 16 vCPUs (AMD EPYC).", "r²SCAN single point with independent-particle optics, 2 runs (10 atoms, 6×6×6 k-mesh): 22 s (1 k-point for the optics, 47 empty bands) and 8.6 min (66 empty bands, k·p interpolation between the k-points) on 4 vCPUs (AMD EPYC).", "Together these used 73 vCPU-minutes."]}}